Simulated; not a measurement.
{"property": "XPS core-level shifts at a defect", "host": "bixbyite Y₂O₃", "formula": "Y2O3", "space_group": "Ia-3", "defect": "Ge on a site of Y next to N on a site of O", "symbol": "Ge_Y–N_O(-2)", "charge": -2, "series": ["Core-level shifts of Ge in bixbyite Y₂O₃", "Core-level shifts of N in bixbyite Y₂O₃", "Core-level shifts of the host's atoms around a guest on a site of Y next to N on a site of O in bixbyite Y₂O₃"], "method": "Every value is calculated by DFT, and not measured, in the plane-wave PAW program VASP 6.6.1. The cell has 160 sites, on a lattice from r²SCAN in our DFT code, with one mean-value k-point, a cutoff of 410 eV, a finer grid for the density than usual and the PAW files Ge_d_GW, N, O and Y_sv. The start is the lowest state of this charge in an earlier search of many sites, shapes and spins, in r²SCAN and HSE06. Its relaxation is in the meta-GGA r²SCAN, as a closed shell. That state's bonds, charges and core levels are used to choose at most three atoms, within 5.5 Å of the defect. On that structure, r²SCAN, the screened hybrid HSE06 and the GGA PBEsol give each one's binding energy as the difference of two total energies (ΔSCF), without and with a whole core hole. Its electron leaves the cell, the valence electrons relax, and the atoms and the other core electrons are held. The hole has no spin, and there is no spin–orbit coupling. Such an energy holds a constant of the PAW file, so only its shift is given, from a reference in the same supercell. Our own code aligns each cell with the perfect one by its far atoms' core levels, and takes out the potential of a charged defect's images, as Kumagai and Oba's point charges (Phys. Rev. B 89, 195205) in the crystal's calculated static permittivity. Bader charges are from critic2, with the smooth valence density summed in the whole density's basins, so they can differ from all-electron ones. The warm-ups start from neutral atoms' density, which in a charged cell draws a harmless warning from VASP's mixer (BRMIX).", "definitions": "A positive shift is to a higher binding energy. It's that between two peaks of one sample, with one Fermi level, in the limit of few defects. A defect that moves the Fermi level also moves all the peaks together, which isn't counted. A charged defect's own potential is counted, with no screening by free carriers or by a nearby defect of the other sign. The initial-state part is from the Kohn–Sham core level in the ground state, and the screening part is the rest, which is negative where the electrons screen the hole better than at the reference. The final state is the one that an SCF with a closed shell reached, and there are no satellites, widths or intensities. Few atoms lie beside a dilute defect, so a shift doesn't show that its peak could be seen. A small v is a vacancy.", "lab_check": "This method missed its lab check, whose mark was a mean miss of 25%. On 36 shifts of a host's atom with one or two known bonds changed, r²SCAN's mean miss was 0.63 eV, or 56% of the measured shifts' mean size (59% in HSE06 and 52% in PBEsol). Of the 34 that were measured at 0.3 eV or more, it gave 33 the right sign and 1 almost no shift, but it gave the smaller shift of Si–H in silicon the wrong sign. All are lines of O, C, Si, Ge or As, so no metal's line was checked, and none was measured at a lone defect in a bulk crystal. They are of the same bond at a surface, at an interface or in a film, where its strain, screening and charge differ. Our shift was too large in 13 of the 14 where our defect was charged (mostly O–H), and too small in 15 of the 22 where it was neutral. On 6 shifts between two forms of a guest, mostly in heavily doped or implanted samples, r²SCAN's mean miss was 2.55 eV (89%), with every sign right. Most of that miss is from two shifts in SiO₂ between forms of opposite charge, which it made about 2.5 times too large.", "known_error": "In our tests in r²SCAN, a cell about twice as large moved 35 shifts at 16 charged defects by a mean 0.02 eV (1.5% of their mean size) and at most 0.08, and 12 shifts at 6 neutral ones by a mean 0.04 eV (6%) and at most 0.15, at a deep defect in silicon. A cutoff of 600 eV with harder PAW files for the light elements moved 20 shifts by a mean 0.01 eV (0.7%). Like atoms' core levels in the perfect cells differ by up to 0.04 eV, and mostly by under 0.01, so a shift of under 0.1 eV means little. Searching 61 defects again, with three times the random moves, found a lower state at 7 of their 183 stable charges (4%).", "lines": [{"line": "Ge 2p", "atom": "Ge1", "which": "the defect's own Ge", "neighbours_in_r²SCAN": "1 N at 1.86 Å and 2 O at 2.23 to 2.40 Å", "Bader_charge_in_r²SCAN_e": 1.12, "against": "the line of Ge_Y(+1) in the same crystal", "shift_eV": {"r²SCAN": -2.71, "HSE06": -2.71, "PBEsol": -2.49}, "agreement_between_methods": "The three methods agree on the sign. They span 0.22 eV, or 8% of their mean size.", "parts_in_r²SCAN_eV": {"initial_state": -2.35, "screening": -0.36}, "alignment_and_images_included_in_r²SCAN_eV": -0.69, "reference_sites_in_r²SCAN": [{"neighbours": "4 O at 1.82 Å", "Bader_charge_e": 2.39}]}, {"line": "N 1s", "atom": "N2", "which": "the defect's own N", "neighbours_in_r²SCAN": "1 Ge at 1.86 Å and 3 Y at 2.28 to 2.36 Å", "Bader_charge_in_r²SCAN_e": -1.81, "against": "the line of N_O(-1) in the same crystal", "shift_eV": {"r²SCAN": 0.64, "HSE06": 0.65, "PBEsol": 0.54}, "agreement_between_methods": "The three methods agree on the sign. They span 0.11 eV, or 18% of their mean size.", "parts_in_r²SCAN_eV": {"initial_state": 0.62, "screening": 0.02}, "alignment_and_images_included_in_r²SCAN_eV": -0.24, "reference_sites_in_r²SCAN": [{"neighbours": "4 Y at 2.21 to 2.29 Å", "Bader_charge_e": -1.89}]}, {"line": "Y 3d", "atom": "Y6", "which": "the Y whose bonds the defect changes most, or one of several such, which is on or near a site of its own, 2.4 Å from the nearest part of the defect", "neighbours_in_r²SCAN": "5 O at 2.18 to 2.38 Å and 1 N at 2.36 Å", "Bader_charge_in_r²SCAN_e": 2.17, "against": "the line of Y on the same kind of site in the perfect crystal", "shift_eV": {"r²SCAN": -0.93, "HSE06": -0.96, "PBEsol": -0.9}, "shift_from_the_mean_line_of_all_its_sites_eV": {"r²SCAN": -0.95, "HSE06": -0.98, "PBEsol": -0.93}, "agreement_between_methods": "The three methods agree on the sign. They span 0.06 eV, or 6% of their mean size.", "parts_in_r²SCAN_eV": {"initial_state": -0.78, "screening": -0.15}, "alignment_and_images_included_in_r²SCAN_eV": -0.47, "reference_sites_in_r²SCAN": [{"share": 0.25, "neighbours": "6 O at 2.28 Å", "Bader_charge_e": 2.21, "shift_from_the_mean_eV": 0.08}, {"is_this_atom's": true, "share": 0.75, "neighbours": "6 O at 2.25 to 2.33 Å", "Bader_charge_e": 2.2, "shift_from_the_mean_eV": -0.03}]}], "structure_in_r²SCAN": {"shape": "One Ge lies 0.39 Å from a 6-fold site of Y, with 1 N at 1.86 Å and 4 O at 2.23 to 2.83 Å. One N lies on a 4-fold site of O, with 1 Ge at 1.86 Å, 3 Y at 2.28 to 2.36 Å and 1 O at 2.91 Å. Those two atoms are 1.86 Å apart. The site of Y that holds Ge is of kind 1 of 2, which has 6 O at 2.28 Å in the perfect crystal.", "largest_force_eV_per_Å": 0.03, "triplet_above_the_closed_shell_at_this_structure_and_k_point_eV": 2.99, "nearest_and_most_shifted_atoms": {"columns": "atom, x, y and z (Å from the defect's middle), Bader charge (e), and initial-state shift (eV; Ge 2p, N 1s, O 1s and Y 3d) from its own site in the perfect crystal, or for one of the defect's own atoms from its reference", "rows": ["Ge1 -0.344 0.620 0.599 +1.12 -2.35", "N2 0.345 -0.620 -0.599 -1.81 +0.62", "O3 0.781 -0.330 2.268 -1.43 -0.46", "Y4 -0.674 -1.799 -2.257 +2.17 -0.56", "Y5 1.988 -1.514 0.718 +2.16 -0.69", "Y6 1.651 0.813 -1.945 +2.17 -0.78", "O7 0.985 2.299 -0.494 -1.42 -0.71", "O8 -2.299 -0.672 1.910 -1.43 -0.91", "O9 -2.179 2.067 -1.002 -1.43 -1.03", "O10 3.297 -0.226 -0.797 -1.47 -0.48", "O11 0.809 -0.565 -3.590 -1.48 -0.48", "O12 -2.011 2.619 2.286 -1.42 -1.22", "O13 -1.737 -3.023 -0.681 -1.47 -0.50", "Y14 -0.701 -1.821 3.001 +2.20 -0.56", "O15 0.824 -3.148 1.737 -1.47 -0.50", "O16 -2.070 -0.234 -3.134 -1.47 -0.48", "Y17 -0.652 3.458 -1.608 +2.19 -0.69", "Y18 -3.301 3.125 0.663 +2.20 -0.77"]}, "references": {"Ge_Y(+1)": "One Ge lies on a 6-fold site of Y, with 4 O at 1.82 Å. The site of Y that holds Ge is of kind 2 of 2, which has 6 O at 2.25 to 2.33 Å in the perfect crystal.", "N_O(-1)": "One N lies on a 4-fold site of O, with 4 Y at 2.21 to 2.29 Å."}, "primitive_cell_Å": ["5.3045 5.3045 5.3045", "5.3045 -5.3045 -5.3045", "-5.3045 5.3045 -5.3045"], "supercell_matrix": [[-1, 1, 0], [0, -1, 1], [1, 2, 1]], "nearest_image_Å": 15}, "run_times": ["r²SCAN relaxation in VASP, with core levels and a triplet's single point, 3 runs (160 atoms): 1,377 to 1,939 s each on 16 vCPUs (AMD EPYC).", "r²SCAN relaxation of the perfect cell in VASP, with core levels (160 atoms): 748 s on 16 vCPUs (AMD EPYC).", "r²SCAN single point in VASP, and its Bader charges in critic2, 4 runs (160 atoms): 571 to 1,003 s each on 16 vCPUs (AMD EPYC, Intel Xeon).", "r²SCAN single points without a core hole and with each, in VASP, from a semilocal warm-up, 5 runs (160 atoms): 701 to 3,062 s each on 16 vCPUs (AMD EPYC, Intel Xeon).", "HSE06 single point without a core hole, in VASP, from a semilocal warm-up, 4 runs (160 atoms): 2,365 to 5,679 s each on 16 vCPUs (AMD EPYC, Intel Xeon).", "HSE06 single point with a core hole, in VASP, from a semilocal warm-up, 8 runs (160 atoms): 2,953 to 5,954 s each on 16 vCPUs (AMD EPYC, Intel Xeon).", "PBEsol single points without a core hole and with each, in VASP, from a semilocal warm-up, 5 runs (160 atoms): 345 to 1,043 s each on 16 vCPUs (AMD EPYC).", "PBEsol single point without a core hole, in VASP, from a semilocal warm-up (160 atoms): 372 s on 16 vCPUs (AMD EPYC)."]}